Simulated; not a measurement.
{"material": "amorphous In₀.₆Y₀.₄O₁.₅ on GaN", "family": "amorphous insulators on GaN and silicon carbide", "design": {"channel": "GaN", "host": "In", "guest": "Y", "share": 0.4, "nitrogen": 0}, "what": "one periodic stack of amorphous In₀.₆Y₀.₄O₁.₅ and GaN(0001), with two interfaces", "formula": "Ga120In28Y18H18N120O78", "method": "Quenched from the melt with the learned potential PET-MAD, and partly relaxed in r²SCAN with the channel's inner planes held. The barriers use this stack's line-up, HSE06 edges for the channel, and dielectric-dependent PBE0 edges for the vibrating glass. The channel is two mirrored halves, whose backs are capped with hydrogen and face each other across a gap.", "check_against_measurements": {"summary": "Barriers for holes were compared with 18 photoemission values from three groups, mostly of simple oxides on GaN. A change of insulator within one group's values was 0.63 eV off, against 1.03 eV for predicting no change, but among the metal oxides alone it was hardly better than predicting no change. Barriers for electrons failed the same check (1.6 eV off, no better than no change), and oxynitrides, the interface's own dipole and the other properties are unchecked.", "properties": {"barrier for holes": {"bar": "missed, with an error in a change of 0.63 eV, where 0.5 was allowed and predicting no change gives 1.03", "least_change_taken_as_resolved": "0.65 eV"}}, "failed": {"barrier for electrons": "an error in a change of 1.63 eV, against a bar of 0.50 and 1.60 for predicting no change"}}, "known_limit": "Against 12 measured cases on GaN and SiC, ten of this method's conduction edges were within about 0.8 eV, as often high as low. MgO's was about 3 eV too low, and that of an oxide of Al and Ti 1.5 eV too high. So a change in the barrier for electrons between insulators was no better than predicting none.", "caveats": ["By our own rule, a cell is partly crystallised if its cations' strongest Bragg peak is over half a perfect crystal's. Glassy ones have 0.15 to 0.4 of it, and some lie between.", "The hybrid's gaps of these glasses can miss those of real films by about 2 eV either way. Silica's is 9.9 eV against a measured 8.9 (Afanas'ev and Stesmans, 2000), and MgO's barriers on GaN are 2.3 eV for holes and 0.1 for electrons, against a measured 1.2 and 2.8 (Supardan and colleagues, 2019)."], "quench_ps": 13.8, "partly_crystallised": false, "strongest_bragg_peak_of_the_cations": 0.414, "barriers_ev": {"electrons": -1.011, "holes": 1.609}, "r2scan_gap_at_one_k_point_ev": 1.497, "largest_force_left_ev_angstrom": 0.064, "structure_from_learned_potential": {"lattice_angstrom": [[9.567, 5.524, 0.0], [-9.567, 5.524, 0.0], [0.0, 0.0, 47.8]], "sites_fractional": [["Ga", 0.005, 0.5094, 0.5868], ["Ga", 0.1717, 0.8406, 0.5878], ["Ga", 0.0054, 0.0079, 0.5858], ["Ga", 0.1614, 0.3368, 0.5879], ["Ga", 0.3364, 0.6742, 0.5877], ["Ga", 0.3381, 0.1752, 0.5869], ["Ga", 0.4981, 0.5036, 0.5866], ["Ga", 0.6702, 0.8385, 0.5874], ["Ga", 0.5035, 0.0054, 0.5876], ["Ga", 0.6719, 0.3414, 0.5872], ["Ga", 0.8396, 0.6747, 0.5864], ["Ga", 0.8348, 0.1705, 0.5867], ["N", 0.1718, 0.6751, 0.5736], ["N", 0.3374, 0.006, 0.5739], ["N", 0.1711, 0.1752, 0.5735], ["N", 0.3318, 0.5048, 0.574], ["N", 0.504, 0.8391, 0.574], ["N", 0.5046, 0.3403, 0.5734], ["N", 0.669, 0.6708, 0.5741], ["N", 0.8362, 0.0042, 0.5732], ["N", 0.6675, 0.172, 0.5738], ["N", 0.8368, 0.5073, 0.5733], ["N", 0.0055, 0.8397, 0.5733], ["N", 0.9981, 0.3388, 0.5732], ["Ga", 0.1676, 0.6679, 0.5329], ["Ga", 0.3339, 0.0005, 0.5331], ["Ga", 0.1676, 0.1683, 0.5329], ["Ga", 0.3328, 0.5005, 0.5332], ["Ga", 0.5005, 0.834, 0.5331], ["Ga", 0.5008, 0.3342, 0.5328], ["Ga", 0.6669, 0.6672, 0.533], ["Ga", 0.8335, 0.0004, 0.5327], ["Ga", 0.6666, 0.1672, 0.533], ["Ga", 0.8337, 0.5006, 0.5328], ["Ga", 0.001, 0.834, 0.5327], ["Ga", 0.9998, 0.3341, 0.5328], ["N", 0.0, 0.5, 0.5193], ["N", 0.1667, 0.8333, 0.5193], ["N", 0.0, 0.0, 0.5193], ["N", 0.1667, 0.3333, 0.5193], ["N", 0.3333, 0.6667, 0.5193], ["N", 0.3333, 0.1667, 0.5193], ["N", 0.5, 0.5, 0.5193], ["N", 0.6667, 0.8333, 0.5193], ["N", 0.5, 0.0, 0.5193], ["N", 0.6667, 0.3333, 0.5193], ["N", 0.8333, 0.6667, 0.5193], ["N", 0.8333, 0.1667, 0.5193], ["Ga", 0.0, 0.5, 0.4783], ["Ga", 0.1667, 0.8333, 0.4783], ["Ga", 0.0, 0.0, 0.4783], ["Ga", 0.1667, 0.3333, 0.4783], ["Ga", 0.3333, 0.6667, 0.4783], ["Ga", 0.3333, 0.1667, 0.4783], ["Ga", 0.5, 0.5, 0.4783], ["Ga", 0.6667, 0.8333, 0.4783], ["Ga", 0.5, 0.0, 0.4783], ["Ga", 0.6667, 0.3333, 0.4783], ["Ga", 0.8333, 0.6667, 0.4783], ["Ga", 0.8333, 0.1667, 0.4783], ["N", 0.1667, 0.6667, 0.4649], ["N", 0.3333, 1.0, 0.4649], ["N", 0.1667, 0.1667, 0.4649], ["N", 0.3333, 0.5, 0.4649], ["N", 0.5, 0.8333, 0.4649], ["N", 0.5, 0.3333, 0.4649], ["N", 0.6667, 0.6667, 0.4649], ["N", 0.8333, 1.0, 0.4649], ["N", 0.6667, 0.1667, 0.4649], ["N", 0.8333, 0.5, 0.4649], ["N", 0.0, 0.8333, 0.4649], ["N", 1.0, 0.3333, 0.4649], ["Ga", 0.1667, 0.6667, 0.424], ["Ga", 0.3333, 1.0, 0.424], ["Ga", 0.1667, 0.1667, 0.424], ["Ga", 0.3333, 0.5, 0.424], ["Ga", 0.5, 0.8333, 0.424], ["Ga", 0.5, 0.3333, 0.424], ["Ga", 0.6667, 0.6667, 0.424], ["Ga", 0.8333, 1.0, 0.424], ["Ga", 0.6667, 0.1667, 0.424], ["Ga", 0.8333, 0.5, 0.424], ["Ga", 0.0, 0.8333, 0.424], ["Ga", 1.0, 0.3333, 0.424], ["N", 0.0, 0.5, 0.4106], ["N", 0.1667, 0.8333, 0.4106], ["N", 0.0, 0.0, 0.4106], ["N", 0.1667, 0.3333, 0.4106], ["N", 0.3333, 0.6667, 0.4106], ["N", 0.3333, 0.1667, 0.4106], ["N", 0.5, 0.5, 0.4106], ["N", 0.6667, 0.8333, 0.4106], ["N", 0.5, 0.0, 0.4106], ["N", 0.6667, 0.3333, 0.4106], ["N", 0.8333, 0.6667, 0.4106], ["N", 0.8333, 0.1667, 0.4106], ["Ga", 0.0, 0.5, 0.3696], ["Ga", 0.1667, 0.8333, 0.3696], ["Ga", 0.0, 0.0, 0.3696], ["Ga", 0.1667, 0.3333, 0.3696], ["Ga", 0.3333, 0.6667, 0.3696], ["Ga", 0.3333, 0.1667, 0.3696], ["Ga", 0.5, 0.5, 0.3696], ["Ga", 0.6667, 0.8333, 0.3696], ["Ga", 0.5, 0.0, 0.3696], ["Ga", 0.6667, 0.3333, 0.3696], ["Ga", 0.8333, 0.6667, 0.3696], ["Ga", 0.8333, 0.1667, 0.3696], ["N", 0.1667, 0.6667, 0.3563], ["N", 0.3333, 1.0, 0.3563], ["N", 0.1667, 0.1667, 0.3563], ["N", 0.3333, 0.5, 0.3563], ["N", 0.5, 0.8333, 0.3563], ["N", 0.5, 0.3333, 0.3563], ["N", 0.6667, 0.6667, 0.3563], ["N", 0.8333, 1.0, 0.3563], ["N", 0.6667, 0.1667, 0.3563], ["N", 0.8333, 0.5, 0.3563], ["N", 0.0, 0.8333, 0.3563], ["N", 1.0, 0.3333, 0.3563], ["H", 0.3333, 1.0, 0.3349], ["H", 0.1667, 0.1667, 0.3349], ["H", 0.3333, 0.5, 0.3349], ["H", 0.5, 0.8333, 0.3349], ["H", 0.6667, 0.6667, 0.3349], ["H", 0.6667, 0.1667, 0.3349], ["H", 0.8333, 0.5, 0.3349], ["H", 0.0, 0.8333, 0.3349], ["H", 1.0, 0.3333, 0.3349], ["Ga", 0.9979, 0.4983, 0.9987], ["Ga", 0.1627, 0.8323, 0.9973], ["Ga", 0.9964, 0.9967, 0.9997], ["Ga", 0.1625, 0.3282, 0.0], ["Ga", 0.3299, 0.6636, 0.0009], ["Ga", 0.3305, 0.1665, 0.9994], ["Ga", 0.4927, 0.4965, 0.9976], ["Ga", 0.6703, 0.8337, 0.999], ["Ga", 0.4997, 0.9962, 0.0], ["Ga", 0.6633, 0.3315, 0.0001], ["Ga", 0.8321, 0.6636, 0.0009], ["Ga", 0.831, 0.1646, 0.0029], ["N", 0.1626, 0.6667, 0.0124], ["N", 0.3308, 0.9983, 0.0121], ["N", 0.1639, 0.1629, 0.0134], ["N", 0.3302, 0.4963, 0.0134], ["N", 0.5, 0.8298, 0.0133], ["N", 0.4971, 0.3332, 0.0127], ["N", 0.6616, 0.6618, 0.0124], ["N", 0.8321, 0.9978, 0.0146], ["N", 0.6615, 0.165, 0.014], ["N", 0.8322, 0.4958, 0.0135], ["N", 0.9993, 0.8311, 0.0134], ["N", 0.9999, 0.3346, 0.0138], ["Ga", 0.1657, 0.6671, 0.0536], ["Ga", 0.3326, 0.9994, 0.0534], ["Ga", 0.1662, 0.166, 0.054], ["Ga", 0.3335, 0.4994, 0.054], ["Ga", 0.5008, 0.8332, 0.054], ["Ga", 0.4997, 0.3338, 0.0537], ["Ga", 0.6654, 0.6658, 0.0535], ["Ga", 0.8332, 0.999, 0.0546], ["Ga", 0.6654, 0.1665, 0.0545], ["Ga", 0.8337, 0.4992, 0.0541], ["Ga", 0.0007, 0.8334, 0.0539], ["Ga", 0.0008, 0.3345, 0.0543], ["N", 0.0, 0.5, 0.0677], ["N", 0.1667, 0.8333, 0.0677], ["N", 0.0, 0.0, 0.0677], ["N", 0.1667, 0.3333, 0.0677], ["N", 0.3333, 0.6667, 0.0677], ["N", 0.3333, 0.1667, 0.0677], ["N", 0.5, 0.5, 0.0677], ["N", 0.6667, 0.8333, 0.0677], ["N", 0.5, 0.0, 0.0677], ["N", 0.6667, 0.3333, 0.0677], ["N", 0.8333, 0.6667, 0.0677], ["N", 0.8333, 0.1667, 0.0677], ["Ga", 0.0, 0.5, 0.1087], ["Ga", 0.1667, 0.8333, 0.1087], ["Ga", 0.0, 0.0, 0.1087], ["Ga", 0.1667, 0.3333, 0.1087], ["Ga", 0.3333, 0.6667, 0.1087], ["Ga", 0.3333, 0.1667, 0.1087], ["Ga", 0.5, 0.5, 0.1087], ["Ga", 0.6667, 0.8333, 0.1087], ["Ga", 0.5, 0.0, 0.1087], ["Ga", 0.6667, 0.3333, 0.1087], ["Ga", 0.8333, 0.6667, 0.1087], ["Ga", 0.8333, 0.1667, 0.1087], ["N", 0.1667, 0.6667, 0.1221], ["N", 0.3333, 1.0, 0.1221], ["N", 0.1667, 0.1667, 0.1221], ["N", 0.3333, 0.5, 0.1221], ["N", 0.5, 0.8333, 0.1221], ["N", 0.5, 0.3333, 0.1221], ["N", 0.6667, 0.6667, 0.1221], ["N", 0.8333, 1.0, 0.1221], ["N", 0.6667, 0.1667, 0.1221], ["N", 0.8333, 0.5, 0.1221], ["N", 0.0, 0.8333, 0.1221], ["N", 1.0, 0.3333, 0.1221], ["Ga", 0.1667, 0.6667, 0.163], ["Ga", 0.3333, 1.0, 0.163], ["Ga", 0.1667, 0.1667, 0.163], ["Ga", 0.3333, 0.5, 0.163], ["Ga", 0.5, 0.8333, 0.163], ["Ga", 0.5, 0.3333, 0.163], ["Ga", 0.6667, 0.6667, 0.163], ["Ga", 0.8333, 1.0, 0.163], ["Ga", 0.6667, 0.1667, 0.163], ["Ga", 0.8333, 0.5, 0.163], ["Ga", 0.0, 0.8333, 0.163], ["Ga", 1.0, 0.3333, 0.163], ["N", 0.0, 0.5, 0.1764], ["N", 0.1667, 0.8333, 0.1764], ["N", 0.0, 0.0, 0.1764], ["N", 0.1667, 0.3333, 0.1764], ["N", 0.3333, 0.6667, 0.1764], ["N", 0.3333, 0.1667, 0.1764], ["N", 0.5, 0.5, 0.1764], ["N", 0.6667, 0.8333, 0.1764], ["N", 0.5, 0.0, 0.1764], ["N", 0.6667, 0.3333, 0.1764], ["N", 0.8333, 0.6667, 0.1764], ["N", 0.8333, 0.1667, 0.1764], ["Ga", 0.0, 0.5, 0.2173], ["Ga", 0.1667, 0.8333, 0.2173], ["Ga", 0.0, 0.0, 0.2173], ["Ga", 0.1667, 0.3333, 0.2173], ["Ga", 0.3333, 0.6667, 0.2173], ["Ga", 0.3333, 0.1667, 0.2173], ["Ga", 0.5, 0.5, 0.2173], ["Ga", 0.6667, 0.8333, 0.2173], ["Ga", 0.5, 0.0, 0.2173], ["Ga", 0.6667, 0.3333, 0.2173], ["Ga", 0.8333, 0.6667, 0.2173], ["Ga", 0.8333, 0.1667, 0.2173], ["N", 0.1667, 0.6667, 0.2307], ["N", 0.3333, 1.0, 0.2307], ["N", 0.1667, 0.1667, 0.2307], ["N", 0.3333, 0.5, 0.2307], ["N", 0.5, 0.8333, 0.2307], ["N", 0.5, 0.3333, 0.2307], ["N", 0.6667, 0.6667, 0.2307], ["N", 0.8333, 1.0, 0.2307], ["N", 0.6667, 0.1667, 0.2307], ["N", 0.8333, 0.5, 0.2307], ["N", 0.0, 0.8333, 0.2307], ["N", 1.0, 0.3333, 0.2307], ["H", 0.3333, 1.0, 0.2521], ["H", 0.1667, 0.1667, 0.2521], ["H", 0.3333, 0.5, 0.2521], ["H", 0.5, 0.8333, 0.2521], ["H", 0.6667, 0.6667, 0.2521], ["H", 0.6667, 0.1667, 0.2521], ["H", 0.8333, 0.5, 0.2521], ["H", 0.0, 0.8333, 0.2521], ["H", 1.0, 0.3333, 0.2521], ["O", 0.5111, 0.0045, 0.6272], ["Y", 0.5318, 0.7038, 0.7054], ["O", 0.4953, 0.5852, 0.7911], ["In", 0.31, 0.4938, 0.6436], ["O", 0.8403, 0.6193, 0.8489], ["O", 0.517, 0.897, 0.7926], ["Y", 0.5198, 0.1887, 0.6523], ["In", 0.8141, 0.314, 0.9417], ["O", 0.5403, 0.5151, 0.7324], ["In", 0.6874, 0.0068, 0.6504], ["Y", 0.6648, 0.5294, 0.6492], ["O", 0.8235, 0.1636, 0.9654], ["In", 0.9189, 0.7807, 0.8207], ["In", 0.4221, 0.4106, 0.8204], ["O", 0.4896, 0.9762, 0.9616], ["O", 0.9395, 0.4677, 0.7393], ["O", 0.3548, 0.6989, 0.9022], ["In", 0.7758, 0.1206, 0.8757], ["Y", 0.9688, 0.8248, 0.9344], ["In", 0.3625, 0.3332, 0.7014], ["O", 0.3535, 0.1801, 0.6251], ["O", 0.2169, 0.4036, 0.9074], ["O", 0.0839, 0.7659, 0.8003], ["In", 0.6084, 0.0809, 0.8177], ["O", 0.1864, 0.7036, 0.6798], ["In", 0.1889, 0.1454, 0.76], ["O", 0.9971, 0.4878, 0.9586], ["O", 0.4442, 0.9746, 0.7316], ["O", 0.6832, 0.8461, 0.6262], ["Y", 0.8451, 0.0334, 0.9348], ["O", 0.6808, 0.3566, 0.626], ["Y", 0.4942, 0.2173, 0.8766], ["O", 0.3324, 0.1708, 0.9601], ["In", 0.3635, 0.4745, 0.7575], ["O", 0.0849, 0.9652, 0.8396], ["O", 0.3603, 0.5177, 0.6855], ["O", 0.1849, 0.1817, 0.6806], ["O", 0.8523, 0.5182, 0.6745], ["O", 0.6969, 0.1801, 0.6751], ["O", 0.7041, 0.7009, 0.68], ["O", 0.1367, 0.346, 0.6255], ["O", 0.5356, 0.8817, 0.6821], ["O", 0.3224, 0.6556, 0.9626], ["O", 0.6656, 0.3412, 0.9609], ["O", 0.7975, 0.1277, 0.7947], ["Y", 0.7739, 0.4216, 0.8245], ["Y", 0.5549, 0.7654, 0.822], ["In", 0.2405, 0.9547, 0.8177], ["O", 0.5484, 0.364, 0.6818], ["Y", 0.5004, 0.8083, 0.938], ["O", 0.159, 0.8467, 0.9577], ["Y", 0.3071, 0.5359, 0.8698], ["O", 0.0286, 0.365, 0.6874], ["In", 0.3497, 0.8387, 0.6527], ["O", 0.3374, 0.0119, 0.6733], ["O", 0.1548, 0.7475, 0.7382], ["O", 0.4151, 0.0308, 0.8418], ["O", 0.6614, 0.2574, 0.735], ["O", 0.8415, 0.6623, 0.7359], ["O", 0.3122, 0.2252, 0.8938], ["O", 0.9566, 0.1725, 0.8541], ["In", 0.0168, 0.1843, 0.7021], ["In", 0.981, 0.6408, 0.7651], ["O", 0.6389, 0.2534, 0.7919], ["O", 0.4052, 0.0203, 0.9017], ["In", 0.3449, 0.0105, 0.9419], ["O", 0.5184, 0.5905, 0.8544], ["O", 0.0247, 0.86, 0.6753], ["O", 0.761, 0.6875, 0.9112], ["O", 0.8512, 0.6904, 0.6259], ["In", 0.0126, 0.2599, 0.815], ["O", 0.034, 0.1244, 0.7863], ["Y", 0.1061, 0.1218, 0.8723], ["O", 0.3489, 0.1743, 0.7288], ["Y", 0.8761, 0.8417, 0.7102], ["O", 0.6813, 0.8455, 0.9606], ["O", 0.0546, 0.9945, 0.732], ["O", 0.4879, 0.5038, 0.6252], ["Y", 0.2309, 0.9473, 0.713], ["O", 0.6464, 0.9593, 0.9057], ["O", 0.8818, 0.2413, 0.9104], ["In", 0.1702, 0.4945, 0.9398], ["O", 0.8274, 0.1695, 0.6248], ["O", 0.1829, 0.8521, 0.6269], ["O", 0.2238, 0.3563, 0.8353], ["O", 0.9831, 0.9945, 0.9053], ["O", 0.3729, 0.3057, 0.7806], ["In", 0.6751, 0.5707, 0.8755], ["O", 0.6369, 0.9526, 0.848], ["In", 0.4851, 0.1954, 0.7615], ["Y", 0.1434, 0.5528, 0.7133], ["Y", 0.7369, 0.4591, 0.7131], ["O", 0.9775, 0.981, 0.962], ["O", 0.1622, 0.3229, 0.9617], ["O", 0.4793, 0.4817, 0.9576], ["Y", 0.444, 0.8814, 0.8746], ["O", 0.5585, 0.371, 0.8409], ["O", 0.6998, 0.2331, 0.8532], ["O", 0.1973, 0.3221, 0.7336], ["In", 0.305, 0.3083, 0.934], ["O", 0.303, 0.0158, 0.7766], ["O", 0.8514, 0.0025, 0.6805], ["O", 0.628, 0.3986, 0.9025], ["O", 0.0086, 0.5308, 0.6249], ["O", 0.7977, 0.5764, 0.7902], ["O", 0.8394, 0.6555, 0.9631], ["In", 0.6661, 0.5167, 0.9398], ["O", 0.3455, 0.6829, 0.6267], ["O", 0.0166, 0.013, 0.6241], ["O", 0.7767, 0.8212, 0.7985], ["O", 0.704, 0.825, 0.7402], ["O", 0.3567, 0.7125, 0.8426], ["O", 0.8372, 0.1314, 0.7345], ["In", 0.6874, 0.6515, 0.7664], ["In", 0.8272, 0.2873, 0.7649], ["In", 0.0223, 0.6874, 0.6521], ["O", 0.9525, 0.4064, 0.801], ["In", 0.8292, 0.9934, 0.7696], ["O", 0.3492, 0.6436, 0.7397], ["Y", 0.9005, 0.3515, 0.6516], ["In", 0.1825, 0.0434, 0.6492], ["Y", 0.3503, 0.8246, 0.7635], ["In", 0.6402, 0.072, 0.7129], ["In", 0.8554, 0.8643, 0.6477]]}, "structure_after_r2scan": {"lattice_angstrom": [[9.567, 5.524, 0.0], [-9.567, 5.524, 0.0], [0.0, 0.0, 47.8]], "sites_fractional": [["Ga", 0.0039, 0.5052, 0.5866], ["Ga", 0.1709, 0.8366, 0.5876], ["Ga", 0.0047, 0.0043, 0.5861], ["Ga", 0.1606, 0.3334, 0.5881], ["Ga", 0.3363, 0.6706, 0.5872], ["Ga", 0.3381, 0.1716, 0.587], ["Ga", 0.4983, 0.5003, 0.5864], ["Ga", 0.67, 0.8351, 0.5873], ["Ga", 0.503, 0.0013, 0.5874], ["Ga", 0.671, 0.3372, 0.5869], ["Ga", 0.8391, 0.6707, 0.5863], ["Ga", 0.8338, 0.1664, 0.5865], ["N", 0.1711, 0.6714, 0.5735], ["N", 0.3369, 0.0025, 0.574], ["N", 0.1708, 0.172, 0.5739], ["N", 0.3314, 0.501, 0.5741], ["N", 0.504, 0.8359, 0.5739], ["N", 0.5038, 0.3368, 0.5734], ["N", 0.6689, 0.6677, 0.5741], ["N", 0.8362, 0.001, 0.5733], ["N", 0.6668, 0.1682, 0.5737], ["N", 0.8362, 0.5038, 0.5733], ["N", 0.0049, 0.8364, 0.5735], ["N", 0.9977, 0.3353, 0.5733], ["Ga", 0.1674, 0.6675, 0.5328], ["Ga", 0.3339, 0.0002, 0.533], ["Ga", 0.1675, 0.168, 0.533], ["Ga", 0.3325, 0.4999, 0.5331], ["Ga", 0.5005, 0.8338, 0.5329], ["Ga", 0.5006, 0.3337, 0.5327], ["Ga", 0.667, 0.6669, 0.5329], ["Ga", 0.8336, 0.0002, 0.5326], ["Ga", 0.6664, 0.1668, 0.5329], ["Ga", 0.8336, 0.5003, 0.5326], ["Ga", 0.001, 0.8337, 0.5326], ["Ga", 0.9998, 0.3336, 0.5327], ["N", 0.0, 0.5, 0.5193], ["N", 0.1667, 0.8333, 0.5193], ["N", 0.0, 0.0, 0.5193], ["N", 0.1667, 0.3333, 0.5193], ["N", 0.3333, 0.6667, 0.5193], ["N", 0.3333, 0.1667, 0.5193], ["N", 0.5, 0.5, 0.5193], ["N", 0.6667, 0.8333, 0.5193], ["N", 0.5, 0.0, 0.5193], ["N", 0.6667, 0.3333, 0.5193], ["N", 0.8333, 0.6667, 0.5193], ["N", 0.8333, 0.1667, 0.5193], ["Ga", 0.0, 0.5, 0.4783], ["Ga", 0.1667, 0.8333, 0.4783], ["Ga", 0.0, 0.0, 0.4783], ["Ga", 0.1667, 0.3333, 0.4783], ["Ga", 0.3333, 0.6667, 0.4783], ["Ga", 0.3333, 0.1667, 0.4783], ["Ga", 0.5, 0.5, 0.4783], ["Ga", 0.6667, 0.8333, 0.4783], ["Ga", 0.5, 0.0, 0.4783], ["Ga", 0.6667, 0.3333, 0.4783], ["Ga", 0.8333, 0.6667, 0.4783], ["Ga", 0.8333, 0.1667, 0.4783], ["N", 0.1667, 0.6667, 0.4649], ["N", 0.3333, 1.0, 0.4649], ["N", 0.1667, 0.1667, 0.4649], ["N", 0.3333, 0.5, 0.4649], ["N", 0.5, 0.8333, 0.4649], ["N", 0.5, 0.3333, 0.4649], ["N", 0.6667, 0.6667, 0.4649], ["N", 0.8333, 1.0, 0.4649], ["N", 0.6667, 0.1667, 0.4649], ["N", 0.8333, 0.5, 0.4649], ["N", 0.0, 0.8333, 0.4649], ["N", 1.0, 0.3333, 0.4649], ["Ga", 0.1667, 0.6667, 0.424], ["Ga", 0.3333, 1.0, 0.424], ["Ga", 0.1667, 0.1667, 0.424], ["Ga", 0.3333, 0.5, 0.424], ["Ga", 0.5, 0.8333, 0.424], ["Ga", 0.5, 0.3333, 0.424], ["Ga", 0.6667, 0.6667, 0.424], ["Ga", 0.8333, 1.0, 0.424], ["Ga", 0.6667, 0.1667, 0.424], ["Ga", 0.8333, 0.5, 0.424], ["Ga", 0.0, 0.8333, 0.424], ["Ga", 1.0, 0.3333, 0.424], ["N", 0.0, 0.5, 0.4106], ["N", 0.1667, 0.8333, 0.4106], ["N", 0.0, 0.0, 0.4106], ["N", 0.1667, 0.3333, 0.4106], ["N", 0.3333, 0.6667, 0.4106], ["N", 0.3333, 0.1667, 0.4106], ["N", 0.5, 0.5, 0.4106], ["N", 0.6667, 0.8333, 0.4106], ["N", 0.5, 0.0, 0.4106], ["N", 0.6667, 0.3333, 0.4106], ["N", 0.8333, 0.6667, 0.4106], ["N", 0.8333, 0.1667, 0.4106], ["Ga", 0.0, 0.5, 0.3696], ["Ga", 0.1667, 0.8333, 0.3696], ["Ga", 0.0, 0.0, 0.3696], ["Ga", 0.1667, 0.3333, 0.3696], ["Ga", 0.3333, 0.6667, 0.3696], ["Ga", 0.3333, 0.1667, 0.3696], ["Ga", 0.5, 0.5, 0.3696], ["Ga", 0.6667, 0.8333, 0.3696], ["Ga", 0.5, 0.0, 0.3696], ["Ga", 0.6667, 0.3333, 0.3696], ["Ga", 0.8333, 0.6667, 0.3696], ["Ga", 0.8333, 0.1667, 0.3696], ["N", 0.1667, 0.6667, 0.3563], ["N", 0.3333, 1.0, 0.3563], ["N", 0.1667, 0.1667, 0.3563], ["N", 0.3333, 0.5, 0.3563], ["N", 0.5, 0.8333, 0.3563], ["N", 0.5, 0.3333, 0.3563], ["N", 0.6667, 0.6667, 0.3563], ["N", 0.8333, 1.0, 0.3563], ["N", 0.6667, 0.1667, 0.3563], ["N", 0.8333, 0.5, 0.3563], ["N", 0.0, 0.8333, 0.3563], ["N", 1.0, 0.3333, 0.3563], ["H", 0.3333, 1.0, 0.3349], ["H", 0.1667, 0.1667, 0.3349], ["H", 0.3333, 0.5, 0.3349], ["H", 0.5, 0.8333, 0.3349], ["H", 0.6667, 0.6667, 0.3349], ["H", 0.6667, 0.1667, 0.3349], ["H", 0.8333, 0.5, 0.3349], ["H", 0.0, 0.8333, 0.3349], ["H", 1.0, 0.3333, 0.3349], ["Ga", 0.998, 0.4979, 0.9989], ["Ga", 0.1631, 0.832, 0.9977], ["Ga", 0.9967, 0.9965, 0.0], ["Ga", 0.1628, 0.3278, 0.0003], ["Ga", 0.3301, 0.6633, 0.0012], ["Ga", 0.3307, 0.1663, 0.9997], ["Ga", 0.4932, 0.4964, 0.9979], ["Ga", 0.6705, 0.8332, 0.9992], ["Ga", 0.5001, 0.9964, 0.0004], ["Ga", 0.6636, 0.3313, 0.0003], ["Ga", 0.8325, 0.6633, 0.0012], ["Ga", 0.8312, 0.1644, 0.003], ["N", 0.1628, 0.6663, 0.0125], ["N", 0.3311, 0.998, 0.0122], ["N", 0.1643, 0.1627, 0.0135], ["N", 0.3306, 0.4961, 0.0134], ["N", 0.5004, 0.8298, 0.0133], ["N", 0.4974, 0.333, 0.0127], ["N", 0.6622, 0.6616, 0.0124], ["N", 0.8324, 0.9976, 0.0146], ["N", 0.662, 0.1651, 0.014], ["N", 0.8325, 0.4956, 0.0136], ["N", 0.9996, 0.8311, 0.0135], ["N", 0.0002, 0.3343, 0.0139], ["Ga", 0.1656, 0.6669, 0.0537], ["Ga", 0.3326, 0.9995, 0.0536], ["Ga", 0.1662, 0.1661, 0.0542], ["Ga", 0.3336, 0.4993, 0.0541], ["Ga", 0.5007, 0.8331, 0.0541], ["Ga", 0.4997, 0.3338, 0.0539], ["Ga", 0.6654, 0.6658, 0.0537], ["Ga", 0.8332, 0.9991, 0.0547], ["Ga", 0.6655, 0.1666, 0.0546], ["Ga", 0.8337, 0.4993, 0.0543], ["Ga", 0.0006, 0.8334, 0.0541], ["Ga", 0.0008, 0.3344, 0.0544], ["N", 0.0, 0.5, 0.0677], ["N", 0.1667, 0.8333, 0.0677], ["N", 0.0, 0.0, 0.0677], ["N", 0.1667, 0.3333, 0.0677], ["N", 0.3333, 0.6667, 0.0677], ["N", 0.3333, 0.1667, 0.0677], ["N", 0.5, 0.5, 0.0677], ["N", 0.6667, 0.8333, 0.0677], ["N", 0.5, 0.0, 0.0677], ["N", 0.6667, 0.3333, 0.0677], ["N", 0.8333, 0.6667, 0.0677], ["N", 0.8333, 0.1667, 0.0677], ["Ga", 0.0, 0.5, 0.1087], ["Ga", 0.1667, 0.8333, 0.1087], ["Ga", 0.0, 0.0, 0.1087], ["Ga", 0.1667, 0.3333, 0.1087], ["Ga", 0.3333, 0.6667, 0.1087], ["Ga", 0.3333, 0.1667, 0.1087], ["Ga", 0.5, 0.5, 0.1087], ["Ga", 0.6667, 0.8333, 0.1087], ["Ga", 0.5, 0.0, 0.1087], ["Ga", 0.6667, 0.3333, 0.1087], ["Ga", 0.8333, 0.6667, 0.1087], ["Ga", 0.8333, 0.1667, 0.1087], ["N", 0.1667, 0.6667, 0.1221], ["N", 0.3333, 1.0, 0.1221], ["N", 0.1667, 0.1667, 0.1221], ["N", 0.3333, 0.5, 0.1221], ["N", 0.5, 0.8333, 0.1221], ["N", 0.5, 0.3333, 0.1221], ["N", 0.6667, 0.6667, 0.1221], ["N", 0.8333, 1.0, 0.1221], ["N", 0.6667, 0.1667, 0.1221], ["N", 0.8333, 0.5, 0.1221], ["N", 0.0, 0.8333, 0.1221], ["N", 1.0, 0.3333, 0.1221], ["Ga", 0.1667, 0.6667, 0.163], ["Ga", 0.3333, 1.0, 0.163], ["Ga", 0.1667, 0.1667, 0.163], ["Ga", 0.3333, 0.5, 0.163], ["Ga", 0.5, 0.8333, 0.163], ["Ga", 0.5, 0.3333, 0.163], ["Ga", 0.6667, 0.6667, 0.163], ["Ga", 0.8333, 1.0, 0.163], ["Ga", 0.6667, 0.1667, 0.163], ["Ga", 0.8333, 0.5, 0.163], ["Ga", 0.0, 0.8333, 0.163], ["Ga", 1.0, 0.3333, 0.163], ["N", 0.0, 0.5, 0.1764], ["N", 0.1667, 0.8333, 0.1764], ["N", 0.0, 0.0, 0.1764], ["N", 0.1667, 0.3333, 0.1764], ["N", 0.3333, 0.6667, 0.1764], ["N", 0.3333, 0.1667, 0.1764], ["N", 0.5, 0.5, 0.1764], ["N", 0.6667, 0.8333, 0.1764], ["N", 0.5, 0.0, 0.1764], ["N", 0.6667, 0.3333, 0.1764], ["N", 0.8333, 0.6667, 0.1764], ["N", 0.8333, 0.1667, 0.1764], ["Ga", 0.0, 0.5, 0.2173], ["Ga", 0.1667, 0.8333, 0.2173], ["Ga", 0.0, 0.0, 0.2173], ["Ga", 0.1667, 0.3333, 0.2173], ["Ga", 0.3333, 0.6667, 0.2173], ["Ga", 0.3333, 0.1667, 0.2173], ["Ga", 0.5, 0.5, 0.2173], ["Ga", 0.6667, 0.8333, 0.2173], ["Ga", 0.5, 0.0, 0.2173], ["Ga", 0.6667, 0.3333, 0.2173], ["Ga", 0.8333, 0.6667, 0.2173], ["Ga", 0.8333, 0.1667, 0.2173], ["N", 0.1667, 0.6667, 0.2307], ["N", 0.3333, 1.0, 0.2307], ["N", 0.1667, 0.1667, 0.2307], ["N", 0.3333, 0.5, 0.2307], ["N", 0.5, 0.8333, 0.2307], ["N", 0.5, 0.3333, 0.2307], ["N", 0.6667, 0.6667, 0.2307], ["N", 0.8333, 1.0, 0.2307], ["N", 0.6667, 0.1667, 0.2307], ["N", 0.8333, 0.5, 0.2307], ["N", 0.0, 0.8333, 0.2307], ["N", 1.0, 0.3333, 0.2307], ["H", 0.3333, 1.0, 0.2521], ["H", 0.1667, 0.1667, 0.2521], ["H", 0.3333, 0.5, 0.2521], ["H", 0.5, 0.8333, 0.2521], ["H", 0.6667, 0.6667, 0.2521], ["H", 0.6667, 0.1667, 0.2521], ["H", 0.8333, 0.5, 0.2521], ["H", 0.0, 0.8333, 0.2521], ["H", 1.0, 0.3333, 0.2521], ["O", 0.5104, 0.9961, 0.6272], ["Y", 0.5308, 0.6954, 0.7054], ["O", 0.495, 0.5808, 0.7914], ["In", 0.3128, 0.4902, 0.6435], ["O", 0.84, 0.6128, 0.849], ["O", 0.5044, 0.89, 0.7934], ["Y", 0.5208, 0.1798, 0.6522], ["In", 0.8139, 0.3129, 0.9418], ["O", 0.5377, 0.5065, 0.7325], ["In", 0.6863, 0.9985, 0.6505], ["Y", 0.6643, 0.5183, 0.649], ["O", 0.8221, 0.1624, 0.9654], ["In", 0.9192, 0.7719, 0.8203], ["In", 0.4221, 0.4062, 0.8208], ["O", 0.49, 0.9767, 0.9618], ["O", 0.9432, 0.4586, 0.7398], ["O", 0.359, 0.6978, 0.9022], ["In", 0.7774, 0.1168, 0.8759], ["Y", 0.9697, 0.8244, 0.935], ["In", 0.3634, 0.3267, 0.7016], ["O", 0.3535, 0.1722, 0.6254], ["O", 0.2208, 0.4054, 0.9079], ["O", 0.0855, 0.7563, 0.8], ["In", 0.6073, 0.0752, 0.8181], ["O", 0.1847, 0.6818, 0.6781], ["In", 0.1896, 0.1406, 0.761], ["O", 0.9964, 0.4858, 0.9588], ["O", 0.4434, 0.9728, 0.7322], ["O", 0.6834, 0.8397, 0.6261], ["Y", 0.846, 0.0328, 0.9353], ["O", 0.6763, 0.3473, 0.6257], ["Y", 0.4938, 0.2142, 0.8772], ["O", 0.3307, 0.1689, 0.9603], ["In", 0.3636, 0.4694, 0.7579], ["O", 0.0851, 0.9536, 0.8399], ["O", 0.3593, 0.509, 0.6857], ["O", 0.1867, 0.164, 0.6821], ["O", 0.8527, 0.5053, 0.6746], ["O", 0.6985, 0.1723, 0.6752], ["O", 0.7022, 0.6889, 0.6803], ["O", 0.1361, 0.3417, 0.626], ["O", 0.5346, 0.8734, 0.6826], ["O", 0.3234, 0.6557, 0.9628], ["O", 0.6663, 0.3413, 0.9611], ["O", 0.7939, 0.1166, 0.7947], ["Y", 0.7722, 0.4147, 0.8247], ["Y", 0.5525, 0.7615, 0.822], ["In", 0.2416, 0.944, 0.8179], ["O", 0.5488, 0.3544, 0.6819], ["Y", 0.501, 0.8092, 0.9386], ["O", 0.1587, 0.8459, 0.958], ["Y", 0.3073, 0.533, 0.8701], ["O", 0.0295, 0.3484, 0.6883], ["In", 0.3484, 0.8296, 0.6526], ["O", 0.3376, 0.0004, 0.6735], ["O", 0.152, 0.7446, 0.7369], ["O", 0.4158, 0.0283, 0.842], ["O", 0.6622, 0.2496, 0.7352], ["O", 0.8395, 0.6511, 0.7359], ["O", 0.3112, 0.2219, 0.8938], ["O", 0.9567, 0.1643, 0.8543], ["In", 0.0168, 0.1673, 0.7035], ["In", 0.9812, 0.6323, 0.7646], ["O", 0.6376, 0.2469, 0.7921], ["O", 0.4045, 0.0162, 0.902], ["In", 0.3448, 0.0096, 0.9422], ["O", 0.5185, 0.5878, 0.8543], ["O", 0.025, 0.849, 0.676], ["O", 0.7621, 0.6855, 0.911], ["O", 0.85, 0.6815, 0.6261], ["In", 0.0116, 0.2531, 0.8155], ["O", 0.0338, 0.1187, 0.7869], ["Y", 0.1059, 0.113, 0.8722], ["O", 0.3473, 0.1682, 0.7294], ["Y", 0.8729, 0.829, 0.7101], ["O", 0.6819, 0.8448, 0.9608], ["O", 0.0436, 0.9979, 0.7321], ["O", 0.4893, 0.4978, 0.6253], ["Y", 0.2298, 0.9478, 0.7128], ["O", 0.6474, 0.9579, 0.9058], ["O", 0.8823, 0.2407, 0.9104], ["In", 0.1705, 0.4932, 0.9404], ["O", 0.8257, 0.1612, 0.6247], ["O", 0.181, 0.8434, 0.627], ["O", 0.2236, 0.3529, 0.8355], ["O", 0.9835, 0.9929, 0.9056], ["O", 0.3741, 0.3014, 0.7811], ["In", 0.6755, 0.5682, 0.8756], ["O", 0.6383, 0.9476, 0.8481], ["In", 0.4841, 0.185, 0.7616], ["Y", 0.1431, 0.5397, 0.7127], ["Y", 0.7364, 0.4484, 0.7128], ["O", 0.9781, 0.9811, 0.9622], ["O", 0.1625, 0.3222, 0.962], ["O", 0.4797, 0.4807, 0.9578], ["Y", 0.4461, 0.8792, 0.8751], ["O", 0.559, 0.3679, 0.8414], ["O", 0.6995, 0.2279, 0.8535], ["O", 0.1983, 0.3172, 0.7341], ["In", 0.3047, 0.307, 0.9343], ["O", 0.2959, 0.01, 0.7766], ["O", 0.8491, 0.9901, 0.6807], ["O", 0.628, 0.3967, 0.9026], ["O", 0.005, 0.5201, 0.6246], ["O", 0.7993, 0.5707, 0.7904], ["O", 0.8395, 0.6559, 0.9633], ["In", 0.6667, 0.516, 0.9401], ["O", 0.3472, 0.6772, 0.6262], ["O", 0.0155, 0.004, 0.6245], ["O", 0.7769, 0.8139, 0.7983], ["O", 0.7021, 0.8143, 0.7404], ["O", 0.3564, 0.7103, 0.8432], ["O", 0.8347, 0.1214, 0.7349], ["In", 0.6861, 0.6428, 0.7666], ["In", 0.8263, 0.2779, 0.7652], ["In", 0.0206, 0.6762, 0.652], ["O", 0.9509, 0.3979, 0.8014], ["In", 0.8319, 0.9861, 0.7693], ["O", 0.3468, 0.637, 0.7396], ["Y", 0.9095, 0.3413, 0.6516], ["In", 0.1824, 0.0325, 0.649], ["Y", 0.3448, 0.8162, 0.7628], ["In", 0.6395, 0.0643, 0.713], ["In", 0.8535, 0.8538, 0.6478]]}, "definitions": "The barrier for holes is the channel's valence edge less the insulator's, and that for electrons is the insulator's conduction edge less the channel's. By our own rule, the glass's valence edge passes over one filled level for every 20 anions, which in oxides usually puts it 0.2 to 0.7 eV under the highest, and with nitrogen can put it further. Its conduction edge passes over up to as many empty levels that are spread over fewer than ten atoms.", "run_times": ["r²SCAN and HSE06 on the channel's crystal (4 atoms): 11 s on 16 vCPUs (Intel Xeon).", "melt, quench and vibrations of the glass with PET-MAD, 6 runs (105 atoms): 1,404 to 2,245 s each on 4 vCPUs (AMD EPYC).", "r²SCAN relaxation of the glass in the DFT code, 6 runs (105 atoms): 129 to 662 s each on 16 vCPUs (AMD EPYC, Intel Xeon).", "levels of the glass in the DFT code, once with HSE06 and twice with dielectric-dependent PBE0, 6 runs (105 atoms): 390 to 559 s each on 16 vCPUs (Intel Xeon).", "melt and quench of the insulator on the channel with PET-MAD, 10 runs (292 atoms): 1,237 to 1,645 s each on 16 vCPUs (AMD EPYC).", "r²SCAN relaxation of the stack in the DFT code, 10 runs (382 atoms): 281 to 666 s each on 16 vCPUs (AMD EPYC, Intel Xeon)."]}